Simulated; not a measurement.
{"formula": "Y3PtZn3", "space_group": "Imm2", "property": "magnetic moments under pressure", "method": {"name": "r²SCAN, from cells of slightly less and more volume with the shape and atoms relaxed, at 0 K", "program": "dft", "known_error": "In our tests of r²SCAN on three strongly magnetic metals, the net moment's fall with pressure was within 12% of the measured one in two of them, but three times too small in YFe₂, and in 29 crystals whose d ln m/d ln V was 1 or more, another meta-GGA found no magnetic order in half, and typically differed by a factor of two in the rest."}, "notes": ["The values leave out spin–orbit coupling."], "caution": "The crystal's structure or ground state is in some doubt; see the notes after the results.", "structure": {"cell": {"a": 3.754, "b": 4.362, "c": 18.868}, "sites": [["Y", "2a", 0, 0, 0], ["Y", "2a", 0, 0, 0.3743], ["Y", "2b", 0, 0.5, 0.176], ["Pt", "2b", 0, 0.5, 0.6167], ["Zn", "2a", 0, 0, 0.5409], ["Zn", "2a", 0, 0, 0.8226], ["Zn", "2b", 0, 0.5, 0.7508]], "relaxed_in": "r²SCAN", "starting_structure": "a guess, made by putting other elements into a known structure and scaling its cell"}, "values": {"log_moment_slope_with_log_volume": -2.19, "hydrostatic_bulk_modulus_GPa": 71.1}, "ground_state": {"method": "r²SCAN", "program": "dft", "energy_above_hull_meV_per_atom": 63, "magnetic_order": "ferromagnetic", "kind_of_order_is_decided_in_this_method": false}, "notes_on_the_results": {"notes": ["With 2% less and more volume (steps of 0.02 in ln V), and the shape and atoms relaxed, in the same magnetic order, the pressure changes by +1.48 and −1.37 GPa, which is a bulk modulus of 71.1 GPa. Each 1% of volume changes a by 0.53%, b by 0.24% and c by 0.23%.", "The integral of the spin density's size, which is 0.10 μB per atom, changes by +3.98% when squeezed and by −4.79% when stretched, so d ln m/d ln V is −2.19. The net moment changes by +0.029 and −0.030 μB per formula unit.", "The remaining notes are on the crystal's structure and ground state.", "The magnetic order is undecided, since a rougher run with opposed spins, which are slight within the atomic spheres, ended near or below parallel spins and wasn't followed up. DFT often gives a metal weak moments that the real one lacks, so this one's may not be real."]}, "run_times": {"this_property": ["r²SCAN relaxation in a fixed cell, 6 runs (7 atoms, 560 k-points, spin-polarised): from 35 s (2 steps) to 1.7 min (3 steps) on 16 vCPUs, summing to 6.4 min."]}}